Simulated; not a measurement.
{"formula": "MnTi(SO4)3", "space_group": "R3c", "property": "magnetic ordering temperature, exchange couplings and magnons", "method": {"name": "r²SCAN+U (U = 1.7 eV on Mn and 1.4 eV on Ti) fit to collinear orders' energies, with a classical Monte Carlo", "program": "The DFT code and UppASD 6.0.2", "known_error": "On oxides and fluorides with a U it was mostly too low, and came within a quarter of the measured ordering temperature for 7 of 9 in our first test but only 1 of 11 in a second, where it gave 0.1 to 2 times the measured one, and it was far too high for a ferromagnetic iodide."}, "notes": ["The couplings are from the energies of collinear orders, with the relaxed crystal held. 10 runs were made, in cells of up to 68 atoms. The k-meshes have 12 to 25 points.", "The magnons are from linear spin-wave theory without anisotropy.", "The Curie–Weiss temperature is much rougher than an ordering temperature, and can have the wrong sign where couplings compete.", "A coupling's neighbours are the number of such pairs that an atom of its first site has, on average.", "With the same couplings, quantum spins S would have mean-field and Curie–Weiss temperatures (S + 1)/S times as large as these classical ones.", "With a U the couplings and magnons may still be too strong. Classical spins order too low, which can hide that in the temperature.", "The remaining notes are on the crystal's structure and ground state.", "In our tests on oxides of divalent Mn or Ni, the gap in r²SCAN with a U was mostly too narrow, by up to 1.8 eV.", "r²SCAN+U can choose the wrong magnetic order, or give one to a crystal that really has none."], "structure": {"cell": {"a": 8.246, "c": 23.972}, "sites": [["Mn", "6a", 0, 0, 0.0097], ["Ti", "6a", 0, 0, 0.2057], ["S", "18b", 0.054, 0.3718, 0.2761], ["O", "18b", 0.039, 0.2352, 0.9616], ["O", "18b", 0.0778, 0.229, 0.5675], ["O", "18b", 0.0808, 0.2175, 0.2531], ["O", "18b", 0.1873, 0.446, 0.3249]], "relaxed_in": "r²SCAN+U (U = 1.7 eV on Mn and 1.4 eV on Ti)", "starting_structure": "a guess, made by putting other elements into another crystal's structure, and relaxing or resizing it with learned potentials"}, "values": {"neel_temperature_K": 5.2, "mean_field_temperature_K": 7.2, "curie_weiss_temperature_K": -6.8, "model_keeps_the_order": true, "magnon_bandwidth_meV": 0.75, "fastest_magnon_speed_km_per_s": 0.45, "mean_spins_with_what_they_induce_μB": {"Mn": 5.0}, "chief_couplings": [{"pair": "Mn–Mn", "distance_Å": 6.22, "neighbours": 6, "spins": "opposed", "J_meV": -0.3}, {"pair": "Mn–Mn", "distance_Å": 8.25, "neighbours": 6, "spins": "parallel", "J_meV": 0.0}, {"pair": "Mn–Mn", "distance_Å": 9.3, "neighbours": 6, "spins": "parallel", "J_meV": 0.0}]}, "ground_state": {"method": "r²SCAN+U", "program": "dft", "energy_above_hull_meV_per_atom": 0, "magnetic_order": "antiferromagnetic"}, "notes_on_the_results": {"notes": ["They are fitted to E = −Σ J e·e over pairs of unit vectors, so a positive J favours parallel spins. There are 3 couplings, out to 9.3 Å, which take in those of longer bonds. The fit misses the energies by 0.01 meV per spin, where those energies span 1.8 meV per spin.", "All of one atom's couplings add up to: Mn +1.85 meV. In such a sum each counts as positive where it favours this order. In the model, parallel spins lie 1.8 meV per spin above this order, with the structure held.", "In the model this order is stable against every small turn, so no spiral, canting or other order lies lower."]}, "run_times": {"this_property": ["r²SCAN+U single point, 9 runs (spin-polarised): from 18 s (34 atoms, 25 k-points) to 50 s (68 atoms, 12 k-points) on 16 vCPUs (AMD EPYC), summing to 5.0 min.", "r²SCAN+U single point (34 atoms, 25 k-points, spin-polarised): 43 s on 4 vCPUs (AMD EPYC).", "UppASD, classical Heisenberg Monte Carlo temperature scan with the model's ground state and spin waves (2 spins and 18 couplings per cell, supercells of some thousands of spins): 21 s on 16 vCPUs (AMD EPYC).", "Together these used 89 vCPU-minutes."]}}